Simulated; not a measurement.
{"material": "amorphous Zr₂₉Y₂₇Cu₂₂Ti₂₂", "nominal_atomic_percent": {"Cu": 22.0, "Ti": 22.0, "Y": 27.0, "Zr": 29.0}, "how_its_cells_were_made": "The learned potential PET-MAD-S 1.6 cooled 6 melts of about 100 atoms (starting temperature 1700 to 2000 K) at 13 to 16 K/ps, with its pressure corrected to DFT's, to 45% of their starting temperature, and then to 300 K in a few ps. VASP, in r²SCAN at one k-point, without spin, then relaxed each glass's atoms and volume at 0 K. So fast a quench leaves more disorder than a real glass has, and the composition may really crystallise or unmix.", "cell": "Number 1 of 6. One cell's values scatter about the glass's.", "atoms_in_the_cell": {"Cu": 22, "Ti": 22, "Y": 26, "Zr": 29}, "structure": {"method": "A learned potential's quench, relaxed in r²SCAN by VASP.", "cubic_cell_side_angstrom": 12.905, "positions_angstrom": {"Cu": [[1.99, 8.15, 5.84], [7.19, 3.92, 4.93], [5.84, 10.82, 9.48], [6.11, 7.75, 6.73], [8.02, 8.3, 4.81], [0.15, 4.8, 7.62], [1.82, 7.29, 8.32], [3.35, 1.98, 6.49], [7.57, 0.13, 1.22], [10.84, 4.86, 11.58], [9.21, 10.49, 1.36], [2.35, 3.62, 11.72], [6.78, 12.59, 8.18], [5.03, 8.9, 10.71], [3.09, 6.01, 10.29], [0.89, 0.96, 8.39], [7.55, 7.58, 10.75], [11.72, 4.11, 3.27], [10.53, 7.76, 4.91], [6.89, 8.78, 8.82], [9.31, 8.14, 0.08], [6.51, 5.27, 6.98]], "Ti": [[8.71, 3.78, 6.94], [12.04, 11.91, 7.63], [10.78, 9.79, 6.57], [7.91, 12.63, 4.36], [9.38, 10.37, 4.21], [11.01, 4.77, 5.93], [0.82, 9.76, 7.37], [11.88, 11.37, 1.87], [1.8, 1.35, 0.83], [3.99, 3.27, 0.86], [9.41, 12.27, 6.62], [5.01, 4.4, 11.18], [2.58, 1.58, 3.22], [9.8, 12.84, 2.58], [12.02, 9.57, 9.21], [10.7, 8.83, 2.43], [11.38, 12.23, 4.8], [10.19, 2.46, 11.54], [12.44, 2.45, 10.13], [6.16, 6.22, 4.66], [1.15, 11.49, 9.6], [12.1, 0.81, 12.79]], "Y": [[1.01, 3.18, 5.51], [8.6, 1.53, 9.27], [5.56, 3.01, 8.2], [4.85, 12.75, 4.88], [4.42, 3.53, 4.45], [4.67, 0.16, 1.21], [3.4, 6.83, 3.25], [7.33, 7.89, 2.14], [1.5, 12.62, 5.81], [8.8, 7.07, 7.24], [3.99, 9.42, 7.7], [4.11, 9.44, 1.17], [8.53, 5.47, 12.83], [2.12, 8.77, 10.77], [0.15, 6.53, 4.32], [11.42, 9.66, 12.16], [2.41, 6.07, 0.19], [2.34, 3.53, 8.89], [9.1, 5.44, 3.59], [11.29, 1.85, 7.17], [11.74, 6.28, 1.11], [7.12, 9.94, 12.32], [8.96, 10.65, 9.37], [3.43, 5.91, 6.6], [3.88, 12.85, 8.42], [0.18, 6.02, 10.46]], "Zr": [[5.95, 5.0, 1.94], [7.77, 4.84, 9.81], [3.82, 11.45, 11.33], [4.58, 1.72, 11.22], [6.82, 10.91, 2.65], [11.39, 12.69, 10.25], [9.93, 2.75, 1.42], [1.71, 1.04, 11.02], [1.08, 11.35, 12.54], [6.6, 12.76, 11.22], [1.53, 4.03, 2.47], [7.12, 2.19, 2.9], [12.87, 9.79, 4.44], [12.52, 1.42, 2.92], [12.16, 7.24, 7.39], [7.16, 10.52, 6.44], [7.32, 1.4, 6.2], [5.37, 9.02, 4.57], [9.47, 12.58, 12.46], [0.74, 9.01, 1.65], [2.96, 10.11, 4.35], [10.59, 4.64, 8.93], [10.09, 7.36, 10.24], [1.64, 11.9, 2.62], [12.77, 3.48, 12.87], [5.51, 6.8, 12.31], [9.82, 2.21, 4.46], [7.1, 2.59, 12.63], [5.4, 6.53, 9.16]]}}, "density": {"method": "The volume that VASP's r²SCAN gave after the learned potential's quench.", "known_error": "Against 31 measured amorphous metals it was 3% high on average, and its root-mean-square error in a change was 9%.", "g_per_cm3": 5.72}, "resistivity": {"method": "Calculated by the Kubo–Greenwood formula, in r²SCAN without spin, by our plane-wave PAW DFT code, at 500 eV on a shifted 3×3×3 mesh. The formula's delta function is broadened to a half-width of 0.1 eV at 1/e of its height. The conductivity is averaged over the axes. The structure is VASP's relaxed one, with no thermal motion, so the temperature enters only by the Fermi function. Spin–orbit coupling, localisation beyond the cell, and a real sample's impurities, voids and surfaces are left out.", "known_error": "It narrowly missed our bar on 93 measured amorphous metals with under 40% of Mn, Fe and Co. It was about 10% low on average, and the root-mean-square error of the logarithm was 26% (32% among films), against 53% for one constant. By a split made afterwards, the 71 that are based on transition metals give 21% against 28%, with 83% of clearly different pairs in the right order, where our bar is 85%. All ten that measure over 300 µΩ cm came out at 0.4 to 0.7 of that. Only one of the 93 held nitrogen, and none was a boride or phosphide of an early transition metal.", "cautions": ["Some of these results are doubtful; see the notes after them."], "at_300_k_microohm_cm": 206.0, "at_other_broadenings_microohm_cm": {"0.05 eV": 212.0, "0.2 eV": 197.0, "0.4 eV": 182.0}, "notes_on_the_results": {"cautions": ["In this cell, the program found no broadening at which the conductivity is level at 300 K.", "The ten checked alloys that were calculated at over 200 µΩ cm came out at 0.5 to 1.4 of their measured values, and mostly too low."]}}, "density_of_states": {"method": "Our sums over the same levels, in r²SCAN without spin, by our plane-wave PAW DFT code, each broadened by exp(−x²/s²) with s = 0.15 eV, and counting both spins.", "known_error": "It wasn't checked against measurements. A measured Sommerfeld coefficient is larger than the bare one, by the electrons' coupling to vibrations and spins.", "at_the_fermi_level_per_ev_and_atom": 0.99}, "run_times": ["r²SCAN ground state and Kubo–Greenwood sums in our DFT code (99 atoms): 438 s on 16 vCPUs (AMD EPYC)."]}